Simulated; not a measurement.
{"formula": "Y2Ni4AlGe3", "space_group": "P-4m2", "property": "orbital make-up of the electronic states", "method": {"name": "r²SCAN, with Löwdin's projections of the states", "program": "our DFT code", "known_error": "In our tests on 61 crystals, our DFT code and VASP agreed within 0.05 eV on a centre and 1 point on a share nine times in ten, but another choice of orbitals often changes a share by 10 to 60% of itself, and typically moves a centre by 0.1 eV, or by 0.3 for an early metal's d and 0.7 for a metal's p."}, "notes": ["Our DFT code projects the states on free atoms' orbitals, made orthogonal by Löwdin's method, and our own script averages over energy, so counts and shares are approximate.", "A shell's centre is the mean energy of the middle 80% of its filled states, over all its element's atoms, and its marks are the means around their 10% and 90% points. Its count includes its share of the bonds, so a formally empty shell has one too.", "Energies are from the Fermi level, and states are counted down to −12 eV, or −17 for Y 4d, Al 3p, Ge 4s and Ge 4p. A shell may have gaps between its marks, so its centre is a mean and needn't be a level. Weight in a distant band can pull a mark far out, and the centre too.", "Densities of states are of both spins, and are converged to about 5%, except beside narrow peaks and in dips. Those at the Fermi level are averaged over about 0.1 eV, so beside a steep edge they take in its tail.", "The rest of the states lies in shells that aren't named, such as most elements' outer s, or in no orbital, as between the atoms. Most metals' empty p shells aren't projected on, so their neighbours' counts and shares take in part of that weight.", "The d shell of Y is wide enough to take in part of the neighbours' states, so its weight in the filled states and at the Fermi level can be too high."], "values": {"filled_shells": {"Y 4d": {"electrons_per_atom": 2.1, "centre_eV": -2.67, "lower_mark_eV": -7.7, "upper_mark_eV": -0.4}, "Ni 3d": {"electrons_per_atom": 8.9, "centre_eV": -2.1, "lower_mark_eV": -3.5, "upper_mark_eV": -0.9}, "Al 3p": {"electrons_per_atom": 2.3, "centre_eV": -3.6, "lower_mark_eV": -9.3, "upper_mark_eV": -0.6}, "Ge 4s": {"electrons_per_atom": 1.4, "centre_eV": -9.29, "lower_mark_eV": -10.6, "upper_mark_eV": -4.9}, "Ge 4p": {"electrons_per_atom": 3.1, "centre_eV": -3.49, "lower_mark_eV": -5.7, "upper_mark_eV": -0.8}}, "states_at_the_fermi_level_per_eV_per_atom": 0.55, "mean_states_per_eV_per_atom_in_ranges_from_the_fermi_level": {"−1.5 to 0 eV": 0.74, "−0.3 to 0 eV": 0.59, "0 to 0.3 eV": 0.54, "0 to 1.5 eV": 0.38}, "shares_at_the_fermi_level_percent": {"Ni 3d": 44, "Y 4d": 23, "Ge 4p": 19, "Al 3p": 6, "Ge 4s": 1, "the rest": 6}, "states_at_the_fermi_level_per_eV_per_atom_of_its_element": {"Y 4d": 0.63, "Ni 3d": 0.6, "Al 3p": 0.33, "Ge 4s": 0.022, "Ge 4p": 0.35}}, "structure": {"cell": {"a": 4, "c": 9.843}, "sites": [["Y", "2g", 0, 0.5, 0.2476], ["Ni", "1a", 0, 0, 0], ["Ni", "1b", 0.5, 0.5, 0], ["Ni", "2g", 0, 0.5, 0.6339], ["Al", "1c", 0.5, 0.5, 0.5], ["Ge", "1d", 0, 0, 0.5], ["Ge", "2g", 0, 0.5, 0.8705]], "relaxed_in": "r²SCAN", "starting_structure": "a calculated one from the Alexandria database"}, "ground_state": {"method": "r²SCAN", "program": "our DFT code", "energy_above_hull_meV_per_atom": 13, "magnetic_order": "none"}, "notes_on_the_results": {"notes": ["Within 1.5 eV of the Fermi level the density of states, per eV and atom and averaged over about 0.1 eV, is highest (1.37) at the lower end of that range. Within 1.5 eV of the Fermi level it is lowest (0.21) at the upper end of that range."]}, "run_times": {"this_property": ["Our DFT code, r²SCAN single point with density of states (10 atoms, 324 k-points, 2,023-point k-mesh for the density of states): 31 s on 16 vCPUs (AMD EPYC)."]}}